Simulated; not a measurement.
{"material": "amorphous As₃₅Ge₂₃In₁₀Se₃₂", "nominal_atomic_percent": {"As": 35.0, "Ge": 23.0, "In": 10.0, "Se": 32.0}, "how_its_cells_were_made": "A learned potential (a NEP) cooled 6 melts of about 100 atoms (starting temperature 1200 K) at 0.7 K/ps, under 0.3 GPa, and another, PET-MAD, annealed them. VASP, in r²SCAN+rVV10 without spin, then relaxed each glass's atoms and volume at 0 K. The melts were cooled under a load, which was chosen to bring six trial glasses near their measured densities. So fast a quench leaves more disorder than a real glass has, and the composition may really crystallise or unmix.", "cell": "Number 6 of 6. One cell's values scatter about the glass's.", "atoms_in_the_cell": {"As": 36, "Ge": 24, "In": 10, "Se": 33}, "structure": {"method": "A learned potential's quench, last relaxed in r²SCAN+rVV10 by our DFT code.", "cubic_cell_side_angstrom": 13.934, "positions_angstrom": {"As": [[5.87, 11.86, 12.43], [5.23, 1.54, 6.92], [1.43, 12.01, 9.61], [9.87, 12.21, 11.89], [7.77, 6.71, 6.32], [8.9, 10.73, 1.04], [5.78, 8.64, 12.97], [1.92, 11.71, 12.05], [9.0, 10.02, 12.54], [7.68, 13.46, 11.77], [5.94, 8.03, 7.27], [10.13, 12.86, 0.42], [6.37, 3.87, 11.77], [0.0, 12.83, 13.12], [3.6, 6.68, 10.47], [12.65, 1.05, 9.18], [9.21, 7.17, 8.26], [1.98, 9.29, 7.68], [12.93, 12.69, 9.84], [10.02, 9.41, 7.53], [13.41, 6.22, 7.87], [7.27, 4.53, 7.35], [7.61, 0.35, 3.73], [4.94, 4.0, 6.75], [5.88, 5.81, 10.22], [6.39, 2.04, 2.39], [8.4, 3.56, 5.4], [3.79, 8.88, 11.52], [5.03, 11.66, 2.26], [6.95, 4.18, 3.51], [7.27, 7.51, 11.29], [13.74, 12.81, 5.92], [8.06, 0.35, 0.2], [12.09, 12.07, 7.54], [4.68, 4.59, 4.39], [3.8, 0.65, 5.14]], "Ge": [[3.81, 13.31, 12.51], [6.86, 12.17, 0.7], [7.48, 1.4, 5.9], [13.69, 2.24, 11.05], [6.65, 9.74, 5.64], [13.65, 4.65, 5.74], [13.21, 6.62, 10.48], [11.13, 8.74, 12.49], [6.79, 9.03, 9.38], [0.9, 6.84, 4.9], [4.14, 2.34, 3.42], [1.09, 10.74, 5.92], [7.65, 4.92, 0.98], [9.31, 3.93, 9.9], [11.07, 5.85, 7.3], [11.63, 4.31, 0.5], [12.57, 1.18, 2.39], [11.65, 10.04, 1.37], [13.4, 8.73, 7.59], [11.77, 3.41, 12.1], [2.4, 2.04, 1.56], [10.55, 13.44, 6.08], [5.54, 13.07, 4.23], [11.0, 6.79, 0.27]], "In": [[3.44, 1.65, 11.14], [3.16, 5.63, 12.84], [10.88, 3.82, 3.97], [6.43, 13.28, 9.04], [0.65, 7.89, 0.84], [2.34, 5.15, 8.09], [0.74, 0.98, 7.43], [9.93, 12.15, 3.58], [1.1, 12.22, 1.65], [3.32, 8.94, 3.33]], "Se": [[5.74, 11.81, 6.27], [8.5, 10.69, 8.95], [4.94, 6.92, 0.46], [11.0, 5.49, 11.16], [9.66, 3.35, 1.57], [0.63, 5.74, 13.39], [8.75, 7.09, 1.01], [10.81, 3.56, 7.91], [3.59, 13.72, 1.0], [9.02, 9.66, 5.27], [12.28, 7.68, 2.17], [13.12, 9.87, 13.27], [2.14, 6.62, 2.83], [2.42, 9.83, 0.92], [5.77, 2.35, 9.97], [9.91, 2.06, 11.52], [1.66, 3.12, 6.11], [11.76, 8.66, 10.18], [10.9, 6.22, 4.93], [11.8, 1.52, 4.9], [12.72, 11.51, 2.92], [2.57, 11.31, 4.19], [1.66, 3.54, 10.48], [13.14, 3.76, 2.31], [13.47, 8.91, 5.04], [2.88, 7.7, 6.05], [5.99, 9.34, 3.33], [0.58, 1.26, 13.09], [8.89, 0.5, 7.61], [2.77, 13.88, 8.87], [4.73, 10.2, 9.76], [0.97, 0.66, 3.09], [4.46, 3.35, 13.21]]}}, "density": {"method": "The volume that VASP's r²SCAN+rVV10 gave after the learned potential's quench.", "known_error": "It was about 4% under the measured density in 32 chalcogenide glasses and films.", "g_per_cm3": 5.03}, "thermal_conductivity": {"method": "Calculated by the harmonic theory of Allen and Feldman, in r²SCAN+rVV10 without spin, by our plane-wave PAW DFT code. That relaxed the cell's atoms again at its volume, to 0.003 eV/Å, and found its force constants by perturbation theory, at 300 eV and Γ. They were interpolated to 4×4×4 wavevectors, with the long-ranged forces of the Born charges. A mode's diffusivity sums its couplings to the others by the heat flux, and we gave that sum's delta function a Gaussian's standard deviation of 0.42 meV, which is four spacings of the lower half of the modes. The modes have Bose–Einstein statistics, and the structure is frozen at every temperature. Anharmonicity, the long free paths of sound waves, any electrons' heat and a film's interfaces are left out.", "known_error": "It usually reads low, and it failed its check on changes. For about 35 chalcogenide glasses and films at room temperature, it gave a median of about 0.75 of the measured value, and 0.6 to 1.15 for eight in ten. Most bulk selenides read about 0.7, as did Ge₂Sb₂Te₅, the best-measured film, while one laboratory's films and two Te-rich glasses mostly read high. It followed the changes among bulk Ge–Ga–Se glasses, but among like tellurides it did worse than assuming none. Other temperatures are unchecked, and many such glasses soften or crystallise below 600 K.", "at_300_k_w_per_m_k": 0.172, "along_x_y_and_z_at_300_k_w_per_m_k": [0.168, 0.179, 0.17], "by_temperature_w_per_m_k": {"100 K": 0.154, "150 K": 0.164, "200 K": 0.169, "250 K": 0.171, "300 K": 0.172, "400 K": 0.174, "500 K": 0.174, "600 K": 0.174}}, "dielectric_response": {"method": "Perturbation theory in r²SCAN+rVV10 by our DFT code, on one shifted k-point, with the ions' part from the harmonic modes at Γ. One soft mode can dominate that part in a cell.", "known_error": "These weren't checked against measurements, and defect levels in a quenched cell's gap can inflate them. In 99 chalcogenide cells the electronic constant was a median 6% above that of a method in VASP, and the static one 9%. In this cell, the program warned that the k-points may be too few for this response.", "electronic_dielectric_constant": 13.4, "static_dielectric_constant": 21.3, "mean_born_charges_e": {"As": -0.07, "Ge": 1.84, "In": 3.02, "Se": -2.18}}, "run_times": ["r²SCAN+rVV10 relaxation, perturbation theory with a field and Allen–Feldman sums in our DFT code (103 atoms): 1,073 s on 16 vCPUs (AMD EPYC)."]}